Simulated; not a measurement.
{"material": "amorphous C₄₉N₂₈Si₂₃ at 2.348 g/cm³", "family": "covalent amorphous films", "design": {"base": "C", "second": "N", "second_percent": 28, "third": "Si", "third_percent": 23, "fourth": null, "fourth_percent": 0, "packing": 74}, "nominal_atomic_percent": {"C": 49.0, "N": 28.0, "Si": 23.0}, "method": "Learned potentials (NEPs) cooled 6 melts of about 100 atoms (starting temperature 3800 to 4900 K) at 8.9 to 170 K/ps, at the design's density. Of several coolings of each, the amorphous one of lowest energy was annealed by the learned potential PET-MAD. The amorphous ones were 5 from NEP89. r²SCAN+rVV10 then relaxed each glass's atoms at 0 K. Springs hindered gas molecules from forming while it was hot, and where there is Si they also hinder any O from bonding to C or H. The density is an input. So fast a quench leaves far more dangling bonds than a real film has, and the composition may really crystallise or unmix. VASP then calculated the cells in r²SCAN+rVV10 at one k-point, without spin. A learned potential proposes how the ions follow a strain or a field, and directions in which it slides are pinned. That can leave one cell's modulus a fifth too high. The moduli are Voigt's averages, an upper bound. Neighbours are counted within 0.4 Å of the sum of their covalent radii but not across four-membered rings, and their means are over the atoms other than hydrogen. The mean bond length averages each kind of bond's median, and leaves out bonds to hydrogen. The formation energy is from the elements' crystals and molecules, with no correction. The electrons' responses are plain r²SCAN's. The spectrum is of independent electrons on a finer mesh, with the empty bands raised by HSE06's shift. The index is at 633 nm, from ε∞ in a finite field, with that spectrum's dispersion.", "check_against_measurements": {"summary": "Against measurements on deposited films, at their measured densities, this method's mean error, and its root-mean-square error in a change, were: Young's modulus 15% high and 31% (9 cases, and 4 with no value); index 31% high and 76% (10 cases, and 7 with no value); dielectric constant κ 4% low and 23% (13 cases, and 1 with no value). Over amorphous materials of all sorts, they were 1% high and 2% for 50 bond lengths, and 1% high and 13% for 53 coordination numbers. The index did no better than predicting no change. No formation energy or thermal conductivity was compared.", "properties": {"Young's modulus": {"bar": "missed, with an error in a change of 31%, against a bar of 22% and 143% for predicting no change", "least_change_taken_as_resolved": "37%"}, "dielectric constant κ": {"bar": "missed, with an error in a change of 23%, against a bar of 15% and 40% for predicting no change", "least_change_taken_as_resolved": "27%"}, "mean bond length": {"bar": "missed, with an error in a change of 2.7% among films, against a bar of 2% and 22% for predicting no change", "least_change_taken_as_resolved": "4%"}, "mean coordination number": {"bar": "missed, with an error in a change of 13% (15% among films), against a bar of 10% and 69% for predicting no change", "least_change_taken_as_resolved": "17%"}}, "failed": {"refractive index": "an error in a change of 76%, against a bar of 3.5% and 18% for predicting no change"}}, "caution": "Some of these results are doubtful; see the notes after them.", "density_g_per_cm3": {"mean": 2.348, "standard_error": 0.0, "cells": 5}, "youngs_modulus_gpa": {"mean": 188.864, "standard_error": 8.92, "cells": 5}, "mean_coordination": {"mean": 3.14, "standard_error": 0.017, "cells": 5}, "mean_bond_length_angstrom": {"mean": 1.634, "standard_error": 0.008, "cells": 5}, "formation_energy_ev_per_atom": {"mean": -0.053, "standard_error": 0.026, "cells": 5}, "pressure_gpa": {"mean": -4.439, "standard_error": 1.186, "cells": 5}, "neighbours": {"C": {"C": {"number": 2.31, "median_distance_angstrom": 1.42}, "N": {"number": 0.208, "median_distance_angstrom": 1.393}, "Si": {"number": 0.437, "median_distance_angstrom": 1.891}}, "N": {"C": {"number": 0.364, "median_distance_angstrom": 1.393}, "Si": {"number": 2.436, "median_distance_angstrom": 1.758}}, "Si": {"C": {"number": 0.93, "median_distance_angstrom": 1.891}, "N": {"number": 2.965, "median_distance_angstrom": 1.758}, "Si": {"number": 0.052, "median_distance_angstrom": 2.547}}}, "notes_on_the_results": {"known_limit": "A later test found that the cells of amorphous C₄₉N₂₈Si₂₃ at 2.348 g/cm³ (a packing of 74) have partly unmixed. On average, C is 69% of the atoms in a cell's richer half and 25% in the other, where a random mix would give about 57% and 41%. The means over the cells may therefore depend on their size, and needn't be a uniform film's. ", "remarks": ["1 of the 6 melts ended with crystallites or stacked layers, and is left out.", "Cell 1 gave no response to a field. Its gap in r²SCAN is under 0.25 eV, which is too narrow for a finite field.", "Cell 2 gave no response to a field. Its gap in r²SCAN is under 0.25 eV, which is too narrow for a finite field.", "Cell 3 gave no response to a field. Its gap in r²SCAN is under 0.25 eV, which is too narrow for a finite field.", "HSE06's highest filled and lowest empty levels at Γ, which may be a defect's, lie 0.33, 0.42, 0.27, 0.83 eV apart in the cells. It puts the six levels on each side of the gap 0.59 eV further apart, on average, than r²SCAN does."]}, "run_times": ["melt and quenches on learned NEPs in LAMMPS, and an anneal on PET-MAD-S 1.6, 6 runs (100 atoms): 4,523 to 5,701 s each on 4 vCPUs (AMD EPYC).", "r²SCAN+rVV10 relaxation in VASP, 5 runs (100 atoms): 369 to 963 s each on 16 vCPUs (AMD EPYC).", "r²SCAN response to a field in VASP, with no result, 3 runs: 58 to 89 s each on 16 vCPUs (AMD EPYC).", "r²SCAN+rVV10 elastic constants in VASP, 5 runs (100 atoms): 768 to 1,051 s each on 16 vCPUs (AMD EPYC, Intel Xeon).", "HSE06 levels in VASP, 4 runs (100 atoms): 94 to 586 s each on 16 vCPUs (AMD EPYC).", "r²SCAN optical spectrum in VASP, 4 runs (100 atoms): 274 to 740 s each on 16 vCPUs (AMD EPYC, Intel Xeon).", "r²SCAN response to a field in VASP (100 atoms): 2,540 s on 16 vCPUs (AMD EPYC).", "r²SCAN+rVV10 force constants in VASP (100 atoms): 537 s on 16 vCPUs (AMD EPYC)."]}